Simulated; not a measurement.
{"formula": "BaNb7O9", "space_group": "P4/mmm", "property": "dilute substitutional solute", "of": {"solute": "Ge"}, "method": {"name": "r²SCAN supercell, relaxed in a fixed cell and corrected for its strain", "program": "dft", "known_error": "In pure non-magnetic metals, plain r²SCAN missed 22 measured heats of solution by 0.13 eV on average and up to 0.5, 32 changes of volume by 0.6 Å³ and up to 3.8, with transition metals' the worst, and 18 bindings with a vacancy by 0.07 eV and up to 0.2, and all three heats at saturation were 0.3 to 0.7 eV too high; no compound was checked."}, "notes": ["One atom of Ge took the place of one of Nb or Ba or O in a supercell of 85 atoms that repeats every 9.4 Å, and the atoms were relaxed in the fixed cell. Each of eight unlike sites was calculated.", "An element's sites are numbered in the order in which the structure lists them."], "structure": {"cell": {"a": 4.201, "c": 12.443}, "sites": [["Ba", "1a", 0, 0, 0], ["Nb", "1d", 0.5, 0.5, 0.5], ["Nb", "2h", 0.5, 0.5, 0.1684], ["Nb", "4i", 0, 0.5, 0.3285], ["O", "1c", 0.5, 0.5, 0], ["O", "2e", 0, 0.5, 0.5], ["O", "2g", 0, 0, 0.3345], ["O", "4i", 0, 0.5, 0.1608]], "relaxed_in": "r²SCAN", "starting_structure": "a measured one from the Crystallography Open Database"}, "values": {"replaces": "Nb", "site": ["Nb", "1d", 0.5, 0.5, 0.5], "heat_of_solution_from_its_element_eV": 2.9, "chemical_potential_of_the_replaced_atom_for_that_heat_from_its_element_eV": -0.13, "heat_of_solution_at_saturation_eV": 4.18, "change_of_volume_Å3_per_solute_atom": 2.3}, "ground_state": {"method": "r²SCAN", "program": "dft", "energy_above_hull_meV_per_atom": 0, "magnetic_order": "none"}, "notes_on_the_results": {"notes": ["Its heat of solution on Nb1 is 2.90 eV, counted from Ge (space group Fd-3m). That is for the growth of the host that favours the solute most, with a chemical potential, counted from the element at 0 K, of −0.13 eV for Nb, in equilibrium with solid NbO from the Materials Project and solid Ba₃Nb₁₆O₂₃ from the Materials Project. The heat would be 2.96 eV on Nb3, 3.07 eV on Ba, 3.76 eV on Nb2, 4.19 eV on O2, 4.27 eV on O3, 4.29 eV on O1 and 4.32 eV on O4, in the growth that favours each. So those differences needn't be site preferences. The Ge prefers the site of Nb1 to that of Ba by 0.17 eV where the host is grown poorest in Nb or Ba, and the site of Nb1 to that of Ba by 0.58 eV where it is poorest in O. At saturation the heat on Nb1 is 4.18 eV, with chemical potentials, counted from the elements at 0 K, of −1.28 eV for Ge and −0.13 eV for Nb, in equilibrium with solid NbO from the Materials Project, solid Ba₃Nb₁₆O₂₃ from the Materials Project and solid Nb₂Ge from Alexandria. That heat depends on how stable solid Nb₂Ge really is, for which only a predicted structure was used. The higher the heat at saturation, the less dissolves.", "With the Ge on Nb1, relaxing moves the nearest atoms: 4 O by 0.13 Å outwards. The Ge stays on the site, and as nearest neighbours has 4 O at 2.23 Å. By the cell's stress and the host's bulk modulus, each atom of Ge would swell the crystal by 2.3 Å³, or 18% of a mean atom's volume. This state has no moments, and no run started with one on the solute.", "On Nb3 the Ge would change the volume by +0.6 Å³, and has 4 O at 2.08 to 2.46 Å. On Ba it would change the volume by +0.1 Å³, ends 0.91 Å off the site, and has 4 O at 2.02 to 2.32 Å. On Nb2 it would change the volume by −0.2 Å³, and has 5 O at 1.82 to 2.39 Å. On O2 it would change the volume by +13.5 Å³, ends 0.61 Å off the site, and has 4 Nb at 2.38 to 2.42 Å and 4 O at 2.77 Å.", "No site between the atoms was calculated. Each cell was relaxed again after the Ge had been pushed 0.3 Å off its place, so that no symmetry could hold it. That lowered the cell's energy by 1.39 eV for the lone Ge on Ba and 0.13 eV for the lone Ge on O2, and the results above are for those forms. A lower form may still have been missed. Zero-point motion and the entropy of vibrations are left out."]}, "run_times": {"this_property": ["Choice of a supercell: 2 s on 16 vCPUs (AMD EPYC).", "r²SCAN single point, 23 runs: from 41 s (17 atoms, 720 k-points) to 8.1 min (85 atoms, 144 k-points, spin-polarised) on 16 vCPUs (AMD EPYC), summing to 78 min.", "r²SCAN relaxation in a fixed cell, 28 runs (85 atoms, 18 k-points): from 38 s (5 steps) to 5.0 min (spin-polarised, 9 steps) on 16 vCPUs (AMD EPYC), summing to 44 min.", "Together these used 32 vCPU-hours.", "Its runs, timed or not, include those on the perfect crystal, but not any shared ones behind its elements' energies and its competing phases."]}}